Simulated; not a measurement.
{"formula": "Rh3Pt8Cu2", "space_group": "P-1", "property": "orbital make-up of the electronic states", "method": {"name": "r²SCAN, with Löwdin's projections of the states", "program": "our DFT code", "known_error": "In our tests on 61 crystals, our DFT code and VASP agreed within 0.05 eV on a centre and 1 point on a share nine times in ten, but another choice of orbitals often changes a share by 10 to 60% of itself, and typically moves a centre by 0.1 eV, or by 0.3 for an early metal's d and 0.7 for a metal's p."}, "notes": ["Our DFT code projects the states on free atoms' orbitals, made orthogonal by Löwdin's method, and our own script averages over energy, so counts and shares are approximate.", "A shell's centre is the mean energy of the middle 80% of its filled states, over all its element's atoms, and its marks are the means around their 10% and 90% points. Its count includes its share of the bonds, so a formally empty shell has one too.", "Energies are from the Fermi level, and states are counted down to −12 eV. A shell may have gaps between its marks, so its centre is a mean and needn't be a level. Weight in a distant band can pull a mark far out, and the centre too.", "Densities of states are of both spins, and are converged to about 5%, except beside narrow peaks and in dips. Those at the Fermi level are averaged over about 0.1 eV, so beside a steep edge they take in its tail.", "The rest of the states lies in shells that aren't named, such as most elements' outer s, or in no orbital, as between the atoms. Most metals' empty p shells aren't projected on, so their neighbours' counts and shares take in part of that weight.", "These states are calculated without spin–orbit coupling, which would split Pt 5d."], "values": {"filled_shells": {"Rh 4d": {"electrons_per_atom": 8.2, "centre_eV": -2.63, "lower_mark_eV": -5.6, "upper_mark_eV": -0.4}, "Pt 5d": {"electrons_per_atom": 8.9, "centre_eV": -3.59, "lower_mark_eV": -6.1, "upper_mark_eV": -0.8}, "Cu 3d": {"electrons_per_atom": 9.7, "centre_eV": -2.32, "lower_mark_eV": -4.1, "upper_mark_eV": -0.9}}, "states_at_the_fermi_level_per_eV_per_atom": 1.4, "mean_states_per_eV_per_atom_in_ranges_from_the_fermi_level": {"−1.5 to 0 eV": 1.36, "−0.3 to 0 eV": 1.42, "0 to 0.3 eV": 1.23, "0 to 1.5 eV": 0.6}, "shares_at_the_fermi_level_percent": {"Pt 5d": 55, "Rh 4d": 34, "Cu 3d": 6, "the rest": 6}, "states_at_the_fermi_level_per_eV_per_atom_of_its_element": {"Rh 4d": 2.08, "Pt 5d": 1.25, "Cu 3d": 0.51}}, "structure": {"cell": {"a": 4.728, "b": 6.126, "c": 7.224, "alpha": 94.92, "beta": 109.08, "gamma": 105.08}, "sites": [["Rh", "1a", 0, 0, 0], ["Rh", "2i", 0.309, 0.6113, 0.541], ["Pt", "2i", 0.0722, 0.1578, 0.3827], ["Pt", "2i", 0.1579, 0.308, 0.7734], ["Pt", "2i", 0.2303, 0.4576, 0.1532], ["Pt", "2i", 0.4556, 0.9278, 0.2988], ["Cu", "2i", 0.3852, 0.7708, 0.9247]], "relaxed_in": "r²SCAN", "starting_structure": "a calculated one from the Alexandria database"}, "ground_state": {"method": "r²SCAN", "program": "our DFT code", "energy_above_hull_meV_per_atom": 49, "magnetic_order": "none"}, "notes_on_the_results": {"notes": ["Within 1.5 eV of the Fermi level the density of states, per eV and atom and averaged over about 0.1 eV, is highest (1.45) at −0.10 eV. Within 1.5 eV of the Fermi level it is lowest (0.25) at the upper end of that range."]}, "run_times": {"this_property": ["Our DFT code, r²SCAN single point with density of states (13 atoms, 288 k-points, 1,920-point k-mesh for the density of states): 3.7 min on 16 vCPUs (Intel Xeon)."]}}